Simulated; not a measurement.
{"formula": "MgAgSb", "space_group": "I-4c2", "property": "doping limits", "method": {"name": "r²SCAN supercells of the charged native defects, at one k-point, corrected for their size, and set against HSE06's band edges", "program": "VASP 6.6.1, with our DFT code for the band edges and the permittivity, and pydefect 0.10.1 for the correction", "known_error": "Where two crystals' limits differed by 0.75 eV or more, the one with the lower value had reached the higher measured carrier density in 26 of 26 p-type pairs, mostly against three oxides, and 36 of 47 n-type ones, and in wide gaps the limits can be too hopeful by 0.7 eV or more."}, "notes": ["The limits are from vacancies of Mg, Ag and Sb; interstitial Mg, Ag and Sb; the antisites Sb on Mg, Sb on Ag, Mg on Sb, Mg on Ag, Ag on Sb and Ag on Mg. Net charges are in brackets, with any spin. With its electrons paired, each is taken at its usual charges, or, if it has none, at growing charges of both signs, up to one that is too great for it, and beyond 4 only as far as its ions' full charges lead. Unpaired electrons are tried where one of those states has a level for them. A listed state needn't be the defect's stable one anywhere in the gap, and at a high charge may include carriers that the host traps beside it. The supercell has 96 atoms, and its images lie 13.0 Å apart. There, at one mean-value k-point, away from Γ, VASP relaxed 78 defect structures with PBEsol, and then, with r²SCAN, each defect's best at each charge that it held. A relaxation stops, often at its first step in the second functional, once it is predicted to gain under 4 meV more in the first or 8 meV in the second, and that gain is counted. One that runs out of steps may have up to 50 meV left. The size correction (after Kumagai and Oba) uses a static permittivity of 31 to 32 by axis.", "A limit is the Fermi level at which the first of these native defects costs nothing, and says nothing of whether a dopant dissolves or is shallow."], "caution": "Some of these results are doubtful; see the notes after them.", "structure": {"cell": {"a": 9.221, "c": 12.653}, "sites": [["Mg", "16i", 0.0276, 0.2809, 0.1133], ["Ag", "4a", 0, 0, 0.25], ["Ag", "4b", 0, 0, 0], ["Ag", "8e", 0.2801, 0.2801, 0.25], ["Sb", "16i", 0.0267, 0.2661, 0.3832]], "relaxed_in": "r²SCAN", "starting_structure": "a measured one from the Crystallography Open Database"}, "values": {"host_band_gap_eV": 0.3, "p_type_limit_above_valence_band_eV": -0.26, "n_type_limit_below_conduction_band_eV": 0.11, "growth_for_these_limits": "the only one that competing phases leave"}, "ground_state": {"method": "r²SCAN", "program": "our DFT code", "energy_above_hull_meV_per_atom": 23, "magnetic_order": "none"}, "notes_on_the_results": {"notes": ["Aligned by the mean electrostatic potential, HSE06's valence-band top lies 0.17 eV below r²SCAN's, and its conduction-band bottom 0.10 eV below r²SCAN's, whose gap is 0.22 eV with the supercell's settings. These values leave out spin–orbit coupling, which hardly changes the ground state's gap. The chemical potentials are bounded by the crystal's competing phases, calculated in our DFT code with r²SCAN at 0 K. Any lower form of its own formula is ignored. These energies put the crystal 23 meV per atom above its competing phases of other formulas, which is within the functional's error, so it is taken as level with them, which narrows the chemical potentials' range or fixes them.", "p-type limit: −0.26 eV, counted from the valence-band top into the gap, and so inside the band. Only with the Fermi level there would Mg on Ag (+) cost nothing. By HSE06's edges that is too near the edge to tell whether p-type doping is hindered. This is with chemical potentials, counted from the elements at 0 K, of −0.86 eV for Mg, 0.00 eV for Ag and 0.00 eV for Sb, in equilibrium with elemental Ag, elemental Sb and solid Mg₃Sb₂ from the Materials Project.", "In that growth, with the Fermi level at the valence-band top, the formation energies, in the order in which the donors would pin it, are 0.26 eV for Mg on Ag (+), 1.00 eV for Ag on Sb (2+), 0.58 eV for interstitial Ag (+), 1.20 eV for interstitial Mg (2+), 2.31 eV for Mg on Sb (3+), 1.88 eV for Sb on Ag (2+), 2.05 eV for Mg on Sb (2+, spin 1/2), 1.05 eV for Sb on Mg (+), 1.51 eV for the Sb vacancy (+), 2.27 eV for Mg on Sb (+) and 2.96 eV for interstitial Sb (+). Where a defect costs more at a greater charge, by these energies it never takes that charge with the Fermi level in the gap. Mg on Ag (+) has 4 Ag at 2.85 to 3.20 Å, 4 Sb at 2.92 to 2.95 Å and 4 Mg at 3.24 to 3.31 Å, where Ag had 4 Ag at 2.87 to 3.16 Å, 4 Sb at 2.99 Å and 4 Mg at 3.12 Å.", "n-type limit: 0.11 eV, counted from the conduction-band bottom into the gap. With the Fermi level there, the Ag vacancy (−) costs nothing. This gap is too narrow, beside the method's error, to tell whether n-type doping is hindered. This is in the same growth.", "In that growth, with the Fermi level at the conduction-band bottom, the formation energies, in the order in which the acceptors would pin it, are −0.11 eV for the Ag vacancy (−), 0.12 eV for the Mg vacancy (2−), 0.06 eV for Ag on Mg (−), 2.47 eV for Ag on Sb (4−), 2.09 eV for Ag on Sb (3−, spin 1/2), 1.80 eV for Ag on Sb (2−), 1.74 eV for Ag on Sb (−, spin 1/2) and 2.68 eV for interstitial Sb (−). Where a defect costs more at a greater charge, by these energies it never takes that charge with the Fermi level in the gap. Around the Ag vacancy (−), its 4 nearest Ag (at first 2.87 to 3.16 Å away) move about 0.05 Å outwards, its 4 nearest Sb (at first 2.99 Å away) move about 0.1 Å inwards, and its 4 nearest Mg (at first 3.12 Å away) move about 0.15 Å inwards.", "The Sb vacancy (3+), the Sb vacancy (2+), interstitial Sb (3+), interstitial Sb (2+), Sb on Mg (3+), Sb on Mg (2+), Sb on Ag (4+), Sb on Ag (+), Sb on Ag (3+), Mg on Sb (5+), Mg on Sb (4+), Ag on Sb (4+) and Ag on Sb (3+) are left out, since each doesn't hold that charge here, and takes electrons from the valence band or from distant atoms. The Sb vacancy (3−), the Sb vacancy (−), the Sb vacancy (2−), interstitial Sb (3−), interstitial Sb (2−) and Mg on Sb (−) are left out, since each doesn't hold that charge here, and gives electrons to the conduction band or to distant atoms. Whether a defect holds a charge was tested only in PBEsol or r²SCAN, so a state that is left out might be held with the Fermi level between r²SCAN's band edge and HSE06's. The p-type limit lies beyond r²SCAN's own band edge, so such a state could pin the Fermi level sooner. A hole or an electron in a wide orbital that is made of a band's own states is taken to move with that band's edge from r²SCAN to HSE06. The formation energies above include that change, which is 0.35 eV for interstitial Sb (+), 0.35 eV for Mg on Sb (3+), −0.19 eV for Ag on Sb (2−), −0.38 eV for Ag on Sb (4−) and −0.29 eV for Ag on Sb (3−, spin 1/2).", "Another form of this crystal is 3 meV per atom lower, so this one may be unstable to a distortion that this supercell can't hold.", "The remaining notes are on the crystal's structure and ground state.", "In r²SCAN, a gap as narrow as this crystal's is often half the real one, or less."]}, "run_times": {"this_property": ["Our DFT code, r²SCAN single point (24 atoms, 16 k-points): 24 s on 4 vCPUs (Intel Xeon).", "Our DFT code, HSE06 single point with band energies, 3 runs (24 atoms, 3×3×3 k-mesh): from 3.2 min (bands at 4 k-points) to 5.4 min (bands at 10 k-points) on 32 vCPUs (Intel Xeon), summing to 14 min.", "Our DFT code, r²SCAN single point with band energies (24 atoms, 75 k-points, bands at 4 k-points): 71 s on 4 vCPUs (Intel Xeon).", "Our DFT code, r²SCAN DFPT Γ-point phonons, permittivity and Born charges with their ground state (24 atoms, 75 k-points, 8×8×8 k-mesh for the density and further k-points of its own for the field's response): 21 min on 16 vCPUs (Intel Xeon).", "pydefect, finite-size charge corrections, 98 runs: 1 to 3 s each on 4 vCPUs (AMD EPYC), summing to 3.1 min.", "Its runs, timed or not, include those on the perfect crystal, and any on an element, but not those behind its hull of competing phases."]}}